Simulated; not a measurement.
{"formula": "LaPdAl4", "space_group": "Pmma", "property": "electric field gradients and quadrupole couplings", "method": {"name": "r²SCAN", "program": "our DFT code", "known_error": "In our tests on 74 crystals, 83 quadrupole couplings of various elements lay typically 10% from the measured ones, and within 25% four times in five, though small ones can be far off."}, "notes": ["The gradients are for atoms at rest. Vzz is the tensor's principal value of largest size. A coupling is the size of eQVzz/h, for the isotope's tabulated quadrupole moment Q (Stone, IAEA, INDC(NDS)-0833, 2021). A site's number counts its element's sites in the structure's order.", "The gradient at Pd is what is left of large parts that cancel. In our repeats of gradients over 0.3 × 10²¹ V/m² that passed our other checks, our DFT code's and VASP's sizes differed by over a quarter at 3 of 36 sites of Pd and 12 of 55 of Pt."], "caution": "Some of these results are doubtful; see the notes after them.", "values": {"sites": {"La": {"Vzz_1e21_V_per_m2": 6.99, "asymmetry": 0.24, "isotope": "139La", "quadrupole_coupling_size_MHz": 34.8, "highest_NQR_line_MHz": 7.41}, "Pd": {"Vzz_1e21_V_per_m2": 2.58, "asymmetry": 0.82, "isotope": "105Pd", "quadrupole_coupling_size_MHz": 41.1, "highest_NQR_line_MHz": 11.2}, "Al1": {"Vzz_1e21_V_per_m2": -3.26, "asymmetry": 0.65, "Vzz_axis": "towards a neighbouring Pd", "isotope": "27Al", "quadrupole_coupling_size_MHz": 11.6, "highest_NQR_line_MHz": 3.24}, "Al2": {"Vzz_1e21_V_per_m2": 1.49, "asymmetry": 0.46, "Vzz_axis": "along a", "isotope": "27Al", "quadrupole_coupling_size_MHz": 5.29, "highest_NQR_line_MHz": 1.53}, "Al3": {"Vzz_1e21_V_per_m2": 1.14, "asymmetry": 0.41, "Vzz_axis": "at 84° to its shortest bond (to Pd)", "isotope": "27Al", "quadrupole_coupling_size_MHz": 4.04, "highest_NQR_line_MHz": 1.18}}}, "structure": {"cell": {"a": 7.863, "b": 4.173, "c": 7.107}, "sites": [["La", "2e", 0.25, 0, 0.3634], ["Pd", "2e", 0.25, 0, 0.8069], ["Al", "2a", 0, 0, 0], ["Al", "2f", 0.25, 0.5, 0.0406], ["Al", "4j", 0.0699, 0.5, 0.6872]], "relaxed_in": "r²SCAN", "starting_structure": "a calculated one from the Alexandria database"}, "ground_state": {"method": "r²SCAN", "program": "our DFT code", "energy_above_hull_meV_per_atom": 106, "magnetic_order": "none"}, "notes_on_the_results": {"notes": ["By Löwdin's projections, Al1's p orbital along the axis of Vzz holds 0.79 electrons, and the two across it 0.66 each on average; Al2's p orbital along the axis of Vzz holds 0.66 electrons, and the two across it 0.74 each on average; Al3's p orbital along the axis of Vzz holds 0.69 electrons, and the two across it 0.75 each on average. These counts move charge from anions to cations, so they compare only between sites with like neighbours, and to about 0.03 electron. In our tests an imbalance of under 0.2 electron followed the gradient poorly.", "At La and Pd, a coarser mesh of k-points may change the gradient by up to a quarter, or by 0.04 × 10²¹ V/m² where it is small.", "Where the asymmetry is near 1, Vzz's sign and axis say little.", "The remaining notes are on the crystal's structure and ground state.", "Another structure of this formula, one built by analogy with a form of CePdAl₄, in space group Cmcm, lies 67 meV per atom below the crystal."]}, "run_times": {"this_property": ["Our DFT code, r²SCAN single point with electric field gradients, 2 runs (12 atoms): 11 s (400 k-points) and 18 s (792 k-points) on 16 vCPUs (Intel Xeon).", "Our DFT code, r²SCAN single point (12 atoms, 400 k-points): 12 s on 16 vCPUs (Intel Xeon).", "Together these used 11 vCPU-minutes."]}}